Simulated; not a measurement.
{"formula": "Ti2ON2", "space_group": "P1", "property": "orbital make-up of the electronic states", "method": {"name": "r²SCAN, with Löwdin's projections of the states", "program": "our DFT code", "known_error": "In our tests on 61 crystals, our DFT code and VASP agreed within 0.05 eV on a centre and 1 point on a share nine times in ten, but another choice of orbitals often changes a share by 10 to 60% of itself, and typically moves a centre by 0.1 eV, or by 0.3 for an early metal's d and 0.7 for a metal's p."}, "notes": ["Our DFT code projects the states on free atoms' orbitals, made orthogonal by Löwdin's method, and our own script averages over energy, so counts and shares are approximate.", "A shell's centre is the mean energy of the middle 80% of its filled states, over all its element's atoms, and its marks are the means around their 10% and 90% points. Its count includes its share of the bonds, so a formally empty shell has one too.", "What a shell has below the lowest energy that is counted, as in the 2s bands of N, O and F, is left out, so its count can be short.", "Energies are from the valence-band top, and states are counted down to −12 eV. A shell may have gaps between its marks, so its centre is a mean and needn't be a level. Weight in a distant band can pull a mark far out, and the centre too.", "The shares of the highest filled and the lowest empty state are means over any states that are degenerate with them. Those within 0.3 eV can differ, since a flatter band nearby can outweigh that state.", "The rest of the states lies in shells that aren't named, such as most elements' outer s, or in no orbital, as between the atoms. Most metals' empty p shells aren't projected on, so their neighbours' counts and shares take in part of that weight.", "The remaining notes are on the crystal's structure and ground state.", "The gap in r²SCAN is typically 20 to 30% too narrow, by our tests."], "values": {"filled_shells": {"Ti 3d": {"electrons_per_atom": 2.1, "centre_eV": -3.23, "lower_mark_eV": -5.1, "upper_mark_eV": -1.1}, "O 2p": {"electrons_per_atom": 4.9, "centre_eV": -3.97, "lower_mark_eV": -5.4, "upper_mark_eV": -1.4}, "N 2p": {"electrons_per_atom": 4.1, "centre_eV": -2.49, "lower_mark_eV": -4.6, "upper_mark_eV": -0.7}}, "shares_within_0.3_eV_of_the_valence_band_top_percent": {"N 2p": 69, "Ti 3d": 17, "O 2p": 11, "the rest": 3}, "shares_within_0.3_eV_of_the_conduction_band_bottom_percent": {"Ti 3d": 92, "N 2p": 5, "O 2p": 2, "the rest": 1}, "shares_of_the_highest_filled_state_percent": {"N 2p": 71, "O 2p": 14, "Ti 3d": 13, "the rest": 3}, "shares_of_the_lowest_empty_state_percent": {"Ti 3d": 93, "N 2p": 4, "O 2p": 2, "the rest": 1}}, "structure": {"cell": {"a": 8.148, "b": 8.153, "c": 8.175, "alpha": 109.46, "beta": 109.44, "gamma": 109.37}, "sites": [["Ti", "1a", 0, 0, 0], ["Ti", "1a", 0.0002, 0.5174, 0.5075], ["Ti", "1a", 0.0313, 0.8027, 0.2447], ["Ti", "1a", 0.1999, 0.2565, 0.4529], ["Ti", "1a", 0.236, 0.9663, 0.7018], ["Ti", "1a", 0.2427, 0.4586, 0.2041], ["Ti", "1a", 0.2826, 0.7539, 0.0333], ["Ti", "1a", 0.4426, 0.7062, 0.7333], ["Ti", "1a", 0.4898, 0.0177, 0.4941], ["Ti", "1a", 0.4885, 0.4938, 0.9814], ["Ti", "1a", 0.5309, 0.2908, 0.2468], ["Ti", "1a", 0.7024, 0.2672, 0.9567], ["Ti", "1a", 0.7418, 0.5409, 0.7852], ["Ti", "1a", 0.7529, 0.0532, 0.2951], ["Ti", "1a", 0.7929, 0.7542, 0.5335], ["Ti", "1a", 0.96, 0.2215, 0.7483], ["O", "1a", 0.2614, 0.733, 0.2711], ["O", "1a", 0.5022, 0.9614, 0.7259], ["O", "1a", 0.5305, 0.5592, 0.2718], ["O", "1a", 0.5416, 0.7801, 0.036], ["O", "1a", 0.7166, 0.7829, 0.7631], ["O", "1a", 0.7145, 0.9499, 0.479], ["O", "1a", 0.7679, 0.2658, 0.2167], ["O", "1a", 0.9531, 0.2447, 0.0102], ["N", "1a", 0.0347, 0.7734, 0.9869], ["N", "1a", 0.0367, 0.0146, 0.7668], ["N", "1a", 0.2169, 0.4676, 0.9497], ["N", "1a", 0.2203, 0.7388, 0.7692], ["N", "1a", 0.2309, 0.52, 0.4547], ["N", "1a", 0.2649, 0.2314, 0.224], ["N", "1a", 0.2702, 0.0548, 0.5042], ["N", "1a", 0.4473, 0.2327, 0.957], ["N", "1a", 0.4538, 0.4597, 0.7233], ["N", "1a", 0.487, 0.0464, 0.263], ["N", "1a", 0.726, 0.276, 0.7203], ["N", "1a", 0.7543, 0.497, 0.5312], ["N", "1a", 0.7677, 0.5426, 0.0457], ["N", "1a", 0.9384, 0.9932, 0.2169], ["N", "1a", 0.9793, 0.7305, 0.4439], ["N", "1a", 0.9977, 0.2768, 0.5412]], "relaxed_in": "r²SCAN", "starting_structure": "a calculated one from the Materials Project"}, "ground_state": {"method": "r²SCAN", "program": "our DFT code", "energy_above_hull_meV_per_atom": 63, "magnetic_order": "none"}, "run_times": {"this_property": ["Our DFT code, r²SCAN single point with density of states (40 atoms, 4×4×4 k-mesh, 9×9×9 k-mesh for the density of states): 25 min on 16 vCPUs (Intel Xeon)."]}}